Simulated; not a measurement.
{"formula": "CoC4N6", "space_group": "Pnnm", "property": "surface energy and band edges", "of": {"face": "(1 1 0)", "termination": "N, with 2 C at 0.64 Å beneath it as cut"}, "method": {"name": "r²SCAN on a slab, with HSE06 for the band edges that are marked so", "program": "dft", "known_error": "Magnets with a gap are untested, and on ten faces of other crystals ionisation energies were on average 0.8 eV too low in r²SCAN and 0.4 eV off in HSE06, and up to 1.7 and 1.1 too low."}, "notes": ["The slab was started in the crystal's magnetic order, and no other was tried at the face.", "The band edges are the crystal's own, and leave out the face's states in the gap.", "The moments are sizes, for each element's outermost atoms, however deep those lie. Each is within a sphere whose radius is about 0.4 of its atom's shortest bond, so a change in that bond at the face changes the value by that alone.", "The cut isn't flat, but goes round some atoms.", "The cut breaks 2.9 Co–N (2.18 Å) bonds per nm², for the two new faces together.", "The slab's atoms weren't shaken in DFT, so any distortion that orders the orbitals at the face may have been missed. In our tests with a U on six faces whose ions have a choice of orbitals, shaking lowered two surface energies, by 12 and 23%.", "The slab is bare and stoichiometric. A learned potential (PET-OMat) chose its cut and starting positions, from which r²SCAN relaxed it, with its middle held. A reconstruction may have been missed.", "The remaining notes are on the crystal's structure and ground state.", "r²SCAN can choose the wrong magnetic order, or give one to a crystal that really has none."], "caution": "Some of these results are doubtful; see the notes after them.", "structure": {"cell": {"a": 6.029, "b": 7.057, "c": 7.38}, "sites": [["Co", "2a", 0, 0, 0], ["C", "8h", 0.2516, 0.3392, 0.1529], ["N", "4g", 0.1837, 0.2664, 0], ["N", "8h", 0.1964, 0.8945, 0.205]], "relaxed_in": "r²SCAN", "starting_structure": "a measured one from the Crystallography Open Database", "slab": {"atoms": 110, "thickness_A": 22.9, "surface_cell": {"a": 7.38, "b": 9.28, "gamma": 90.0}}}, "values": {"surface_energy_J_per_m2": 0.14, "ionisation_energy_eV": 6.5, "electron_affinity_eV": 5.17, "ionisation_energy_hse06_eV": 7.74, "electron_affinity_hse06_eV": 3.76, "gap_at_face_eV": 0.86, "filled_surface_states_above_valence_top_eV": 0.47, "tensile_surface_stress_averaged_over_directions_N_per_m": 0.2, "outer_atoms_move_out_from_slab_middle_A": {"N": -0.04}, "moment_within_spheres_of_topmost_atoms_μB": {"Co": 2.53}, "their_moment_within_spheres_in_the_crystal_μB": {"Co": 2.56}}, "ground_state": {"method": "r²SCAN", "program": "dft", "energy_above_hull_meV_per_atom": 333, "magnetic_order": "ferromagnetic"}, "notes_on_the_results": {"notes": ["The face is weakly bound and r²SCAN lacks long-range dispersion forces, so its surface energy may be too low.", "The remaining notes are on the crystal's structure and ground state.", "Without a U, the gap in r²SCAN of a compound with moments on an open d shell can be several times too narrow."]}, "run_times": {"this_property": ["The learned potential PET-OMat, first guess at the structure, which DFT may not use (22 atoms): 15 s on 4 vCPUs (Intel Xeon).", "The learned potential PET-OMat, screening and relaxations of candidate slabs, 4 runs: from 2.1 min (at most 96 atoms, 1 face) to 9.2 min (at most 96 atoms, 11 faces) on 16 vCPUs, summing to 22 min.", "r²SCAN relaxation in a fixed cell, 6 runs (spin-polarised, cell with vacuum): from 43 s (44 atoms, 9 k-points, 7 steps) to 84 s (110 atoms, 9 k-points, 4 steps) on 16 vCPUs (AMD EPYC), summing to 6.4 min.", "r²SCAN single point, 8 runs (spin-polarised): from 13 s (22 atoms, 128 k-points) to 2.1 min (110 atoms, 16 k-points, cell with vacuum) on 16 vCPUs, summing to 6.4 min.", "r²SCAN single point, 4 runs (spin-polarised): from 11 s (22 atoms, 36 k-points) to 68 s (44 atoms, 4 k-points, cell with vacuum) on 4 vCPUs (AMD EPYC), summing to 2.4 min.", "r²SCAN single point with band energies, 3 runs (spin-polarised, cell with vacuum): from 71 s (66 atoms, 9 k-points, bands at 16 k-points) to 3.5 min (110 atoms, 16 k-points, bands at 14 k-points) on 16 vCPUs (AMD EPYC), summing to 6.2 min.", "r²SCAN single point with band energies (22 atoms, 36 k-points, bands at 1 k-point, spin-polarised): 15 s on 4 vCPUs (AMD EPYC).", "HSE06 single point with band energies (22 atoms, 36 k-points, bands at 4 k-points, spin-polarised): 62 s on 16 vCPUs (AMD EPYC).", "HSE06 single point, 3 runs (spin-polarised, cell with vacuum): from 73 s (44 atoms, 4 k-points) to 5.1 min (66 atoms, 6 k-points) on 16 vCPUs (AMD EPYC), summing to 7.8 min.", "Together these used 13 vCPU-hours.", "These runs were for 3 cuts of its faces together."]}}